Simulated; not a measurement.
{"formula": "YCu3Fe4O12", "space_group": "Im-3", "property": "surface energy and band edges", "of": {"face": "(1 0 0)", "termination": "half a plane of Fe, with 2 O at 0.43 Å beneath it as cut"}, "method": {"name": "r²SCAN+U (U = 2.5 eV on Fe) on a slab, with HSE06 for the band edges that are marked so", "program": "dft", "known_error": "Magnets with a gap are untested, and on ten faces of other crystals ionisation energies were on average 0.8 eV too low in r²SCAN and 0.4 eV off in HSE06, and up to 1.7 and 1.1 too low. No slab in those tests had a U."}, "notes": ["The slab was started in the crystal's magnetic order, and no other was tried at the face.", "The band edges are the crystal's own, and leave out the face's states in the gap.", "The moments are sizes, for each element's outermost atoms, however deep those lie. Each is within a sphere whose radius is about 0.4 of its atom's shortest bond, so a change in that bond at the face changes the value by that alone.", "The cut leaves half of one plane on each side, and a face that ends in a whole plane can have very different values.", "The cut breaks 22.1 Fe–O (1.99 Å) and 7.4 Y–O (2.58 Å) bonds per nm², for the two new faces together.", "With a U, the d or f electrons at a face may have several states, and no other was sought.", "The slab is bare and stoichiometric. A learned potential (PET-OMat) chose its cut and starting positions, from which r²SCAN+U relaxed it, with its middle held. A reconstruction may have been missed.", "The remaining notes are on the crystal's structure and ground state.", "The measured crystal that matches it was made under high pressure, and may be only metastable at normal pressure.", "r²SCAN binds monovalent Cu in oxides too weakly against divalent Cu and the metal, by about 0.1 eV for each Cu atom in our test against measurement. So it makes Cu₂O unstable against CuO and Cu, though the real one is stable.", "In our tests on oxides, the gap in r²SCAN with a U missed measured ones by 0.5 eV on average, and was about as often too wide as too narrow.", "r²SCAN+U can choose the wrong magnetic order, or give one to a crystal that really has none."], "caution": "Some of these results are doubtful; see the notes after them.", "values": {"surface_energy_J_per_m2": 1.88, "ionisation_energy_eV": 6.58, "electron_affinity_eV": 5.61, "ionisation_energy_hse06_eV": 7.38, "electron_affinity_hse06_eV": 5.31, "gap_at_face_eV": 0.47, "filled_surface_states_above_valence_top_eV": 0.5, "tensile_surface_stress_averaged_over_directions_N_per_m": 0.1, "outer_atoms_move_out_from_slab_middle_A": {"Fe": {"least": -0.62, "greatest": -0.25}}, "moment_within_spheres_of_topmost_atoms_μB": {"Fe": 3.65}, "their_moment_within_spheres_in_the_crystal_μB": {"Fe": 3.9}}, "structure": {"cell": {"a": 7.366}, "sites": [["Y", "2a", 0, 0, 0], ["Cu", "6b", 0, 0.5, 0.5], ["Fe", "8c", 0.25, 0.25, 0.25], ["O", "24g", 0, 0.1648, 0.3085]], "relaxed_in": "r²SCAN+U (U = 2.5 eV on Fe)", "starting_structure": "a measured one from the Crystallography Open Database", "slab": {"atoms": 120, "thickness_A": 22.1, "surface_cell": {"a": 7.37, "b": 7.37, "gamma": 90.0}}}, "ground_state": {"method": "r²SCAN+U", "program": "dft", "energy_above_hull_meV_per_atom": 24, "magnetic_order": "antiferromagnetic"}, "notes_on_the_results": {"notes": ["Relaxing forms new Cu–O bonds of 1.80 Å.", "It moves O atoms by up to 2.5 Å, so the values are of a face that has rearranged, and may no longer end as it was cut.", "The surface stress isn't converged with thickness: a thinner slab gives -0.1 N/m.", "Another cut of this face, which the learned potential puts about as low or lower, wasn't calculated to the end or failed a check."]}, "run_times": {"this_property": ["The learned potential PET-OMat, first guess at the structure, which DFT may not use (40 atoms): 11 s on 4 vCPUs (AMD EPYC).", "The learned potential PET-OMat, screening and relaxations of candidate slabs, 5 runs: from 9 s (at most 96 atoms) to 3.9 min (at most 196 atoms, 2 faces) on 16 vCPUs (AMD EPYC), summing to 13 min.", "r²SCAN+U single point, 17 runs (spin-polarised): from 40 s (40 atoms, 80 k-points) to 18 min (120 atoms, 64 k-points, cell with vacuum) on 16 vCPUs (AMD EPYC), summing to 98 min.", "r²SCAN+U single point, 3 runs (40 atoms, spin-polarised): from 52 s (36 k-points) to 77 s (32 k-points) on 4 vCPUs (AMD EPYC), summing to 3.1 min.", "r²SCAN+U single point, 2 runs (240 atoms, spin-polarised, cell with vacuum): 11 min (9 k-points) and 33 min (30 k-points) on 32 vCPUs (AMD EPYC).", "r²SCAN+U relaxation in a fixed cell, 6 runs (spin-polarised, cell with vacuum): from 2.3 min (80 atoms, 9 k-points, 6 steps) to 17 min (80 atoms, 20 k-points, 18 steps) on 16 vCPUs (AMD EPYC), summing to 52 min.", "r²SCAN+U relaxation in a fixed cell (240 atoms, 6 k-points, spin-polarised, cell with vacuum, 6 steps): 13 min on 32 vCPUs (AMD EPYC).", "r²SCAN+U single point with band energies, 2 runs (120 atoms, spin-polarised, cell with vacuum): 8.6 min (16 k-points, bands at 20 k-points) and 18 min (48 k-points, bands at 14 k-points) on 16 vCPUs (AMD EPYC).", "r²SCAN+U single point with band energies (40 atoms, 3×3×3 k-mesh, bands at 1 k-point, spin-polarised): 27 s on 4 vCPUs (AMD EPYC).", "r²SCAN+U single point with band energies (240 atoms, 9 k-points, bands at 14 k-points, spin-polarised, cell with vacuum): 20 min on 32 vCPUs (AMD EPYC).", "HSE06 single point with band energies (40 atoms, 3×3×3 k-mesh, bands at 2 k-points, spin-polarised): 62 s on 32 vCPUs (AMD EPYC).", "HSE06 single point (80 atoms, 6 k-points, spin-polarised, cell with vacuum): 16 min on 16 vCPUs (AMD EPYC).", "HSE06 single point (80 atoms, 9 k-points, spin-polarised, cell with vacuum): 11 min on 32 vCPUs (AMD EPYC).", "Together these used 103 vCPU-hours.", "These runs were for 5 cuts of its faces together."]}}